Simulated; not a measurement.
{"formula": "CHAgO2", "space_group": "Pccn", "property": "spin–orbit splittings at the band edges", "method": {"name": "r²SCAN with spin–orbit coupling", "program": "dft", "known_error": "In our tests on 11 semiconductors with no atom heavier than tellurium, r²SCAN's split-off energies were typically 5% under the measured ones (in Carrier and Wei, arXiv:cond-mat/0403409), while its gaps are usually too narrow, and its spin splittings have had only one test against measurement (Sakano et al., arXiv:1205.3005)."}, "notes": ["The bands, and so the gap, were made self-consistent with spin–orbit coupling, with no atom moved.", "The crystal has an inversion, which with time reversal keeps every level twofold, so no band's spins are split.", "Coordinates of k are in the reciprocal axes of the conventional cell.", "The remaining notes are on the crystal's structure and ground state.", "r²SCAN+rVV10 puts Cu's and Ag's filled d levels too high, so such a compound's gap is typically 0.8 to 1.5 eV too narrow, and can close."], "structure": {"cell": {"a": 6.695, "b": 10.389, "c": 6.544}, "sites": [["Ag", "8e", 0.1069, 0.1143, 0.0424], ["H", "8e", 0.1396, 0.6508, 0.0348], ["C", "8e", 0.098, 0.6185, 0.88], ["O", "8e", 0.0147, 0.1919, 0.7221], ["O", "8e", 0.1665, 0.5126, 0.8213]], "relaxed_in": "r²SCAN+rVV10", "starting_structure": "a calculated one from the Materials Cloud three-dimensional crystals database, as copied in the data set Massive Atomic Diversity"}, "values": {"r²SCAN_gap_without_the_coupling_eV": 2.98, "r²SCAN_gap_with_the_coupling_eV": 2.96, "valence_top_at": "zone-boundary point k = (0.5, 0.5, 0)", "conduction_bottom_at": "near k = (0, 0, 0.25)", "valence_spin_splitting_meV": 0, "valence_spin_splitting_coefficient_α_eV_Å": 0, "conduction_spin_splitting_meV": 0, "conduction_spin_splitting_coefficient_α_eV_Å": 0}, "ground_state": {"method": "r²SCAN+rVV10", "program": "dft", "energy_above_hull_meV_per_atom": 232, "magnetic_order": "none"}, "notes_on_the_results": {"notes": ["Without the coupling, neither edge is a threefold level that lies clear of the other bands, so no split-off energy is given."]}, "run_times": {"this_property": ["r²SCAN single point (40 atoms, 24 k-points): 16 s on 4 vCPUs (AMD EPYC).", "r²SCAN single point (40 atoms, 90 k-points): 13 s on 16 vCPUs (AMD EPYC).", "r²SCAN single point with band energies, 3 runs (40 atoms, 24 k-points): from 5 s (bands at 7 k-points) to 13 s (bands at 58 k-points) on 16 vCPUs, summing to 28 s.", "r²SCAN+SOC single point with band energies (40 atoms, 24 k-points, with a search for the band edges over many further k-points): 25 s on 16 vCPUs (AMD EPYC).", "Together these used 19 vCPU-minutes."]}}